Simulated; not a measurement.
{"formula": "TlCuSbTe3", "space_group": "P2_1/m", "property": "plasma frequency and Fermi velocity", "method": {"name": "r²SCAN+rVV10", "program": "The DFT code and BoltzTraP2 26.3.1", "known_error": "In our tests on 28 metals, its plasma frequencies missed the measured ones by 13% in the median and were mostly too high, most of all in the magnets Fe and FeSn, at 1.7 and 2.6 times the measured."}, "notes": ["BoltzTraP2 interpolated the bands from 1128 irreducible k-points. The sums over the Fermi surface are at 300 K, without spin–orbit coupling. The plasma frequency is Drude's, unscreened. All electrons are taken to have one mean free path λ, which isn't calculated. Correlations that make electrons heavier are left out."], "structure": {"cell": {"a": 9.499, "b": 4.161, "c": 9.607, "beta": 106.41}, "sites": [["Tl", "2e", 0.2241, 0.25, 0.1847], ["Cu", "2e", 0.5631, 0.25, 0.0661], ["Sb", "2e", 0.1429, 0.25, 0.6659], ["Te", "2e", 0.476, 0.25, 0.784], ["Te", "2e", 0.8136, 0.25, 0.5469], ["Te", "2e", 0.8546, 0.25, 0.1087]], "relaxed_in": "r²SCAN+rVV10", "starting_structure": "a calculated one from the Alexandria database"}, "values": {"plasma_frequency_eV": 2.07, "rms_fermi_velocity_1e5_m_per_s": 3.66, "resistivity_times_mean_free_path_1e-16_ohm_m2": 44.2, "lowest_plasma_frequency_eV": 1.27, "highest_plasma_frequency_eV": 2.63, "resistivity_times_mean_free_path_along_best_axis_1e-16_ohm_m2": 28.1, "resistivity_times_mean_free_path_along_worst_axis_1e-16_ohm_m2": 108}, "ground_state": {"method": "r²SCAN+rVV10", "program": "dft", "energy_above_hull_meV_per_atom": 28, "magnetic_order": "none"}, "notes_on_the_results": {"notes": ["The plasma frequency is 2.63 eV along b, 2.08 at 6° from [101] and 1.27 at 5° from [10−1], with a root mean square of 2.07. On their own k-mesh, these sums have 0.37 states per eV and atom at the Fermi level.", "The resistivity times λ is 28.1 × 10⁻¹⁶ Ω m² along b, 43.4 at 5° from [101] and 108 at 4° from [10−1], with a harmonic mean of 44.2."]}, "run_times": {"this_property": ["r²SCAN+rVV10 single point with band energies, 7 runs (12 atoms, 120 k-points): from 19 s (bands at 59 k-points) to 85 s (bands at 320 k-points) on 16 vCPUs, summing to 5.6 min.", "BoltzTraP2, band interpolation and Boltzmann transport, 4 runs (12 atoms, 6 bands): from 3 s (59 irreducible k-points) to 8 s (1,128 irreducible k-points) on 4 vCPUs (AMD EPYC), summing to 19 s.", "Together these used 91 vCPU-minutes."]}}